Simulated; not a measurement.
{"reaction": "[Co(H₂O)₆]²⁺ + C₇H₄O₃²⁻ ⇌ [Co(C₇H₄O₃)(H₂O)₄] + 2 H₂O", "what": "Binding of C₇H₄O₃²⁻, to give Co(II) with 1 × salicylate, at a net charge of 0", "ligand": {"name": "salicylate", "as_a_neutral_molecule": "C₇H₆O₃", "SMILES_without_its_movable_protons,_and_with_its_donors_numbered": "[O-:1]c1ccccc1C([O-:2])=[O:3]"}, "about": "An equilibrium in water at 25 °C and infinite dilution, of the sort that decides what wet etches, cleans and polishes dissolve and keep in solution. A complex here has one central atom, and is given in its lowest form found, with whatever number of bound waters that has. Ions and ligands are crossed to fill series, so many of these species would really precipitate, polymerise or react further, or form too slowly to be seen, and none of that is considered.", "series": ["Binding of C₇H₄O₃²⁻, to give M(II) with 1 × salicylate, at a net charge of 0", "Binding of L, with a charge of −2, to give Co(II) with 1 × L, at a net charge of 0", "Binding of C₇H₄O₃²⁻, to give Co(II) with n × salicylate, at a net charge of +2 − 2n"], "method": {"solvent": "There are two models of the water, both inside a continuum. The fuller one gives each solute 12 explicit outer waters, beyond any that are bound to its centre. The other has no outer waters. The continuum has no hydrogen bonds, and hydrates small or highly charged ions too weakly, so without outer waters a reaction that neutralises charge is often too favourable by many powers of ten.", "structures": "The learned potential OrbMol-v2, with a cheap continuum and corrections from DFT, searched the number of bound waters, the donors, the protons' places, the shape and the conformation. The lowest forms were then relaxed in B3LYP-D4 by PySCF, in C-PCM water with SMD's radii, with def2-SVP on H to F, def2-TZVP on heavier atoms (less the main groups' f functions), and diffuse functions on N, chalcogens and halogens. They were ranked by their free energy in ωB97M-V, the main method, less 8 kJ/mol for each bound water, which is our estimate of its gain from outer waters. The lowest was given outer waters, as were any close second and any likely form with one or two more bound waters, which may last only among outer ones. The lowest of those was then taken, by that method and the potential's vibrations, or by DFT's own where those were in doubt. It's used in every method. The model with no outer waters uses the form from which that cluster was begun, which needn't be its own lowest. Except under its clusters, a species is described below as it is with no outer waters.", "outer_waters": "The learned potential searched about 250 arrangements of the outer waters on that form, and B3LYP-D4 relaxed the whole of the likeliest cluster in which the solute keeps its protons and ligands. Its vibrations are from one-sided differences of DFT's forces, less the potential's estimate of their anharmonic error. A solute X has the chemical potential of X(H₂O)₁₂, less that of (H₂O)₁₂ at a twelfth of the liquid's concentration. One minimum so stands for the liquid's many arrangements. Bound waters may come off as it relaxes, which leaves more than 12 outer ones, and those further ones are subtracted at water's own chemical potential. The solute's conformation isn't searched again among the waters, so it may keep an inner hydrogen bond that they would really open. A free ligand, or an ion with only water's ligands, usually has the mean of two or three independent searches. Any CCSD(T) value with outer waters is ωB97M-V's, plus what CCSD(T) changes in the reaction without them, in which each proton is for this counted as H₃O⁺ less H₂O. There is none if a species has another form among the waters.", "free_energies": "All methods share the terms for nuclear motion: a rigid rotor with B3LYP-D4's unscaled harmonic vibrations, from differences of its forces, with Grimme's free-rotor entropy for modes under about 100 cm⁻¹. Small imaginary wavenumbers, which waters' nearly free turns often give, count as real. The terms include the spin's multiplicity and the symmetry number, which for a complex and its clusters is that of its donors on the nearest ideal polyhedron, halved if it's chiral and its ligand isn't. A linear complex has the whole molecule's, if that is larger. Other forms, conformers and orbital degeneracy aren't counted. Solutes are at 1 mol/L, and water is the pure liquid.", "energies": "Final energies are single points by PySCF, in the def2-TZVPD basis with density fitting, in SMD's continuum of water at 25 °C, with SMD18's radii for Br and I and at least 2 Å for each metal. Elements past Kr have def2's scalar-relativistic core potentials, and there is no other relativity, no spin–orbit coupling and no counterpoise correction. The second continuum is C-PCM, with 1.2 times the van der Waals radii (1.32 Å for H, and at least 2.4 Å for metals) and no surface tensions. The values in a vacuum are on the same structures. There most ions with two or more negative charges don't bind their last electrons, which only the basis holds in. Open shells are unrestricted. Several fillings of the centre's open shell were tried where its levels lie close.", "water": "With outer waters, a water molecule's chemical potential is the step from (H₂O)₁₂ to (H₂O)₁₃, by the means of about 16 searches of each. Without them, it's that of one molecule in the continuum, at 55.34 mol/L.", "properties": "Charges, spins and Wiberg's bond orders are of ωB97M-V's orbitals in SMD, in intrinsic atomic orbitals that are built on the free atoms' Hartree–Fock orbitals. The frontier levels are that calculation's too, where the lowest empty one is often a diffuse state, and the dipole is about the centre of mass.", "tests": "Of 464 species that were searched again with twice the starts, 13 came out over 14 kJ/mol lower with outer waters, which is 2.5 powers of ten in a constant, and 13 as much higher. The largest fall was 25 kJ/mol. Of 925 searches of outer waters on ions that had several, 1 ended over 25 kJ/mol above their middle one, or the lower of two. Such a stray is left out, but wouldn't be noticed in a complex with a ligand, which nearly always has only one. In 189 reactions with no outer waters, ωB97M-V/def2-QZVPPD was 2.9 kJ/mol from the main method on average (4.2% of their free energies' mean size). In 189 reactions with no outer waters, ωB97M-V by Psi4 was 0.9 kJ/mol from the main method on average (1.3% of their free energies' mean size).", "runs": "The runs below include those on rival forms, whose warnings needn't apply to the forms that are used."}, "results": [{"model": "with 12 outer waters", "equation": "[Co(H₂O)₆]²⁺ + C₇H₄O₃²⁻ ⇌ [Co(C₇H₄O₃)(H₂O)₄] + 2 H₂O", "known_error": "Against 553 binding constants that were measured, or follow from measured constants, ωB97M-V's values with 12 outer waters were 2.5 powers of ten off on average (50% of their mean size), with a mean error of +1.8. The other methods' average misses were: PBE0-D3(BJ) 3.3, r²SCAN-D4 2.9, CCSD(T) 2.5 (on 131). Between like-charged cases that differ only in the ion or the ligand, the 2741 changes were off by 67% of their measured mean size, and 92% of the 1754 of a power of ten or more had the right sign. Within one oxidation state, the 2708 changes were off by 67% of their measured mean size, and 92% of the 1736 of a power of ten or more had the right sign. The check of ωB97M-V, whose marks were 2 powers of ten, 50% and 85%, was missed. For the 172 with a ligand that we class, like this one, as binding by two donors, the mean error was +2.3, with a standard deviation of 1.8. For the 77 with this case's charges, the mean error was +2.1, with a standard deviation of 2.1. For the 52 with this ion, the mean error was +2.8, with a standard deviation of 2.4. For the 8 with this ligand, the mean error was +1.3, with a standard deviation of 1.3.", "scatter": "Independent searches of one solute's outer waters scatter by about 6 kJ/mol, which here is a standard deviation of about 1.3 in the value.", "log₁₀ K of binding": {"ωB97M-V": 10.3, "PBE0-D3(BJ)": 11.4, "r²SCAN-D4": 11.4}, "agreement": "The 3 methods agree in sign, and span 1.1, or 11% of ωB97M-V's value. They share the structures and the model of the water, whose errors aren't in that spread."}, {"model": "with no outer waters", "equation": "[Co(H₂O)₆]²⁺ + C₇H₄O₃²⁻ ⇌ [Co(C₇H₄O₃)(H₂O)₄] + 2 H₂O", "known_error": "Against 553 binding constants that were measured, or follow from measured constants, ωB97M-V's values with no outer waters were 9.3 powers of ten off on average (185% of their mean size), with a mean error of +9.3. The other methods' average misses were: PBE0-D3(BJ) 10.0, r²SCAN-D4 10.1, LC-ωPBE-D3(BJ) 10.4, CCSD(T) 9.1 (on 188). Between like-charged cases that differ only in the ion or the ligand, the 2741 changes were off by 121% of their measured mean size, and 93% of the 1754 of a power of ten or more had the right sign. Within one oxidation state, the 2708 changes were off by 120% of their measured mean size, and 93% of the 1736 of a power of ten or more had the right sign. The check of ωB97M-V, whose marks were 2 powers of ten, 50% and 85%, was missed. For the 172 with a ligand that we class, like this one, as binding by two donors, the mean error was +9.8, with a standard deviation of 4.6. For the 77 with this case's charges, the mean error was +10.2, with a standard deviation of 3.4. For the 52 with this ion, the mean error was +7.8, with a standard deviation of 5.1. For the 8 with this ligand, the mean error was +15.1, with a standard deviation of 3.9.", "log₁₀ K of binding": {"ωB97M-V": 19.0, "PBE0-D3(BJ)": 19.2, "r²SCAN-D4": 20.3, "LC-ωPBE-D3(BJ)": 19.6}, "agreement": "The 4 methods agree in sign, and span 1.3, or 7% of ωB97M-V's value. They share the structures and the model of the water, whose errors aren't in that spread.", "in_another_continuum": {"ωB97M-V in C-PCM": 25.4}}], "free_energy's_parts_kJ_per_mol": {"ωB97M-V energy in a vacuum": -1578.1, "ωB97M-V SMD solvation": 1477.9, "B3LYP-D4 nuclear motion, with spin and symmetry": -8.0, "total with no outer waters": -108.2, "ωB97M-V change to the model with outer waters": 49.2, "total with 12 outer waters": -59.0}, "species": [{"species": "[Co(H₂O)₆]²⁺", "spin": "quartet", "spins_tried": ["quartet"], "ωB97M-V_⟨S²⟩": 3.754, "coordination_number": 6, "shape": "octahedral", "bonds_to_the_centre": [{"donor": "H₂O", "B3LYP-D4_lengths_Å": [2.112, 2.113, 2.113, 2.126, 2.126, 2.126], "ωB97M-V_bond_orders": [0.16, 0.16, 0.16, 0.16, 0.16, 0.16]}], "ωB97M-V_charges_e": {"Co": 1.44, "H₂O, on average": 0.09}, "ωB97M-V_spin_on_the_centre": 2.8, "most_positive_proton": {"on": "O", "ωB97M-V_charge_e": 0.436, "B3LYP-D4_bond_length_Å": 0.971}, "ωB97M-V_levels_eV": {"highest filled": -10.672, "lowest empty": 0.311}, "ωB97M-V_dipole_D": 8.37, "ωB97M-V_SMD_solvation_energy_kJ_per_mol": -928.8, "B3LYP-D4_zero_point_energy_kJ_per_mol": 384.8, "B3LYP-D4_symmetric_stretch_of_the_bonds_to_the_centre_cm⁻¹": 346, "symmetry_number": 24, "searched": {"relaxations by the learned potential": 396, "constitutions ranked by DFT": 13, "forms that DFT began to relax": 12}, "other_forms": [{"form": "[Co(H₂O)₅]²⁺", "spin": "quartet", "shape": "trigonal bipyramidal", "donors": {"H₂O": 5}, "free_energy_above_it_with_no_outer_waters_kJ_per_mol": {"ωB97M-V": 27.5, "PBE0-D3(BJ)": 23.6, "r²SCAN-D4": 29.8, "LC-ωPBE-D3(BJ)": 21.7}}], "its_clusters_with_outer_waters": [{"hydrogen_bonds_given_to_the_outer_waters": 12, "hydrogen_bonds_taken_from_them": 6, "ωB97M-V_charge_on_them_e": 0.52, "B3LYP-D4_bonds_to_the_centre_Å": {"H₂O": [2.138, 2.142, 2.143, 2.153, 2.156, 2.156]}, "ωB97M-V_chemical_potential_less_that_with_no_outer_waters_kJ_per_mol": -12.3}, {"hydrogen_bonds_given_to_the_outer_waters": 12, "hydrogen_bonds_taken_from_them": 3, "ωB97M-V_charge_on_them_e": 0.63, "B3LYP-D4_bonds_to_the_centre_Å": {"H₂O": [2.072, 2.134, 2.137, 2.148, 2.15, 2.172]}, "ωB97M-V_chemical_potential_less_that_with_no_outer_waters_kJ_per_mol": -23.4}, {"hydrogen_bonds_given_to_the_outer_waters": 12, "hydrogen_bonds_taken_from_them": 4, "ωB97M-V_charge_on_them_e": 0.59, "B3LYP-D4_bonds_to_the_centre_Å": {"H₂O": [2.073, 2.13, 2.151, 2.156, 2.162, 2.167]}, "ωB97M-V_chemical_potential_less_that_with_no_outer_waters_kJ_per_mol": -14.9}]}, {"species": "C₇H₄O₃²⁻", "spin": "singlet", "ωB97M-V_most_negative_donor's_charge_e": -0.87, "ωB97M-V_levels_eV": {"highest filled": -7.191, "lowest empty": 1.165}, "ωB97M-V_dipole_D": 13.85, "ωB97M-V_SMD_solvation_energy_kJ_per_mol": -875.1, "B3LYP-D4_zero_point_energy_kJ_per_mol": 245.5, "symmetry_number": 1, "searched": {"relaxations by the learned potential": 176, "constitutions ranked by DFT": 1, "forms that DFT began to relax": 2}, "its_clusters_with_outer_waters": [{"hydrogen_bonds_given_to_the_outer_waters": 0, "hydrogen_bonds_taken_from_them": 7, "ωB97M-V_charge_on_them_e": -0.63, "ωB97M-V_chemical_potential_less_that_with_no_outer_waters_kJ_per_mol": -45.5}, {"hydrogen_bonds_given_to_the_outer_waters": 0, "hydrogen_bonds_taken_from_them": 7, "ωB97M-V_charge_on_them_e": -0.59, "ωB97M-V_chemical_potential_less_that_with_no_outer_waters_kJ_per_mol": -43.6}, {"hydrogen_bonds_given_to_the_outer_waters": 0, "hydrogen_bonds_taken_from_them": 8, "ωB97M-V_charge_on_them_e": -0.63, "ωB97M-V_chemical_potential_less_that_with_no_outer_waters_kJ_per_mol": -55.2}]}, {"species": "[Co(C₇H₄O₃)(H₂O)₄]", "spin": "quartet", "spins_tried": ["quartet"], "ωB97M-V_⟨S²⟩": 3.755, "coordination_number": 6, "shape": "octahedral", "opposite_each_other": ["H₂O and H₂O", "H₂O and carboxyl O of C₇H₄O₃", "H₂O and phenolic O of C₇H₄O₃"], "bonds_to_the_centre": [{"donor": "phenolic O of C₇H₄O₃", "B3LYP-D4_lengths_Å": [1.971], "ωB97M-V_bond_orders": [0.27]}, {"donor": "carboxyl O of C₇H₄O₃", "B3LYP-D4_lengths_Å": [2.037], "ωB97M-V_bond_orders": [0.2]}, {"donor": "H₂O", "B3LYP-D4_lengths_Å": [2.157, 2.17, 2.195, 2.2], "ωB97M-V_bond_orders": [0.14, 0.14, 0.13, 0.13]}], "ωB97M-V_charges_e": {"Co": 1.4, "C₇H₄O₃": -1.7, "H₂O, on average": 0.08}, "ωB97M-V_spin_on_the_centre": 2.77, "most_positive_proton": {"on": "O", "ωB97M-V_charge_e": 0.431, "B3LYP-D4_bond_length_Å": 0.971}, "ωB97M-V_levels_eV": {"highest filled": -7.922, "lowest empty": 0.553}, "ωB97M-V_dipole_D": 21.23, "ωB97M-V_SMD_solvation_energy_kJ_per_mol": -264.5, "B3LYP-D4_zero_point_energy_kJ_per_mol": 509.5, "symmetry_number": 1, "searched": {"relaxations by the learned potential": 220, "constitutions ranked by DFT": 32, "forms that DFT began to relax": 9}, "other_forms": [{"form": "[Co(C₇H₄O₃)(H₂O)₃]", "spin": "quartet", "shape": "trigonal bipyramidal", "donors": {"phenolic O of C₇H₄O₃": 1, "carboxyl O of C₇H₄O₃": 1, "H₂O": 3}, "free_energy_above_it_with_no_outer_waters_kJ_per_mol": {"ωB97M-V": 9.0, "PBE0-D3(BJ)": 3.3, "r²SCAN-D4": 9.1, "LC-ωPBE-D3(BJ)": 3.5}}, {"form": "[Co(C₇H₄O₃)(H₂O)₅]", "spin": "quartet", "shape": "octahedral", "donors": {"carboxyl O of C₇H₄O₃": 1, "H₂O": 5}, "free_energy_above_it_with_no_outer_waters_kJ_per_mol": {"ωB97M-V": 33.7, "PBE0-D3(BJ)": 30.9, "r²SCAN-D4": 29.7, "LC-ωPBE-D3(BJ)": 38.6}}], "B3LYP-D4_harmonic_wavenumbers_cm⁻¹": "35 51 65 81 88 92 96 108 112 128 132 140 144 157 175 207 218 237 254 275 300 308 309 380 406 418 426 433 447 473 510 528 551 565 570 586 617 671 726 782 822 835 883 895 988 1016 1055 1106 1145 1159 1252 1285 1358 1388 1474 1488 1551 1581 1583 1588 1590 1596 1648 3168 3182 3190 3204 3754 3755 3757 3758 3827 3829 3832 3834", "B3LYP-D4_atoms_Å": "Co 0.000 0.000 0.000; O 0.857 0.172 -1.766; C 1.663 -0.763 -2.235; C 2.741 -0.363 -3.070; C 3.637 -1.279 -3.606; C 3.492 -2.650 -3.338; C 2.431 -3.067 -2.542; C 1.507 -2.164 -1.975; C 0.385 -2.742 -1.158; O -0.299 -1.978 -0.383; O 0.135 -3.970 -1.247; H 2.848 0.706 -3.276; H 4.459 -0.925 -4.236; H 4.195 -3.377 -3.750; H 2.299 -4.130 -2.334; O 0.325 2.073 0.554; O -1.943 0.638 -0.796; O 1.854 -0.507 1.070; O -1.070 -0.237 1.858; H 1.206 2.402 0.315; H -0.296 2.688 0.130; H -1.886 0.822 -1.748; H -2.307 1.449 -0.407; H 2.551 0.161 0.969; H 2.247 -1.328 0.732; H -1.309 0.588 2.310; H -0.608 -0.771 2.525", "its_clusters_with_outer_waters": [{"hydrogen_bonds_given_to_the_outer_waters": 8, "hydrogen_bonds_taken_from_them": 6, "ωB97M-V_charge_on_them_e": 0.11, "B3LYP-D4_bonds_to_the_centre_Å": {"phenolic O of C₇H₄O₃": [2.039], "carboxyl O of C₇H₄O₃": [2.061], "H₂O": [2.102, 2.153, 2.165, 2.241]}, "ωB97M-V_chemical_potential_less_that_with_no_outer_waters_kJ_per_mol": -33.8}], "the_first_cluster's_B3LYP-D4_atoms_Å": "Co 0.000 0.000 0.000; O 0.457 0.222 -1.974; C 1.272 -0.653 -2.559; C 2.199 -0.175 -3.516; C 3.071 -1.031 -4.177; C 3.046 -2.409 -3.913; C 2.132 -2.899 -2.986; C 1.239 -2.057 -2.293; C 0.292 -2.697 -1.324; O -0.344 -1.975 -0.478; O 0.138 -3.948 -1.351; H 2.213 0.899 -3.717; H 3.779 -0.624 -4.904; H 3.732 -3.088 -4.425; H 2.099 -3.969 -2.773; O 0.272 2.069 0.577; O -2.152 0.457 -0.428; O 1.993 -0.431 0.510; O -0.737 -0.421 1.978; H 1.069 2.509 0.198; H -0.490 2.604 0.243; H -2.261 0.361 -1.407; H -2.628 -0.317 -0.052; H 2.663 0.290 0.614; H 2.174 -1.112 1.210; H -0.351 0.195 2.634; H -0.550 -1.339 2.295; O -1.973 0.175 -3.135; H -1.025 0.205 -2.845; H -2.114 1.003 -3.619; O 3.174 1.758 3.491; H 3.497 2.485 4.044; H 2.185 1.838 3.487; O 2.448 -2.317 2.379; H 1.533 -2.592 2.612; H 2.795 -1.824 3.160; O 2.300 3.385 -0.779; H 2.330 4.333 -0.581; H 1.664 3.284 -1.538; O -0.219 -2.990 2.761; H -0.493 -3.698 2.116; H -0.527 -3.287 3.630; O 0.472 1.760 3.256; H 0.372 2.046 2.313; H -0.059 2.378 3.781; O -0.888 -4.891 0.951; H -1.851 -4.932 0.852; H -0.555 -4.541 0.077; O 0.357 2.837 -2.591; H -0.428 3.101 -2.076; H 0.429 1.857 -2.427; O -1.880 3.185 -0.624; H -2.470 3.835 -0.213; H -2.303 2.309 -0.495; O 3.796 1.579 0.785; H 3.340 2.273 0.266; H 3.622 1.784 1.731; O 3.575 -0.813 4.410; H 3.452 0.129 4.136; H 3.140 -0.881 5.273; O -2.945 -2.128 0.293; H -2.986 -2.302 1.245; H -1.995 -2.261 0.054"}], "run_times": ["a search by a learned potential (OrbMol-v2, with a cheap continuum), with single points by B3LYP-D4 in C-PCM water in PySCF, 4 runs (3 to 22 atoms): 18 to 286 s each on 8 vCPUs (AMD EPYC).", "relaxation of the likeliest forms by B3LYP-D4 in C-PCM water, in PySCF, 3 runs (14 to 22 atoms): 64 to 1,046 s each on 8 vCPUs (AMD EPYC, Intel Xeon).", "a search by a learned potential (OrbMol-v2, with a cheap continuum), with single points and forces by B3LYP-D4 in C-PCM water in PySCF (22 atoms): 264 s on 8 vCPUs (AMD EPYC).", "relaxation of the likeliest forms by B3LYP-D4 in C-PCM water, in PySCF (3 atoms): 17 s on 4 vCPUs (AMD EPYC).", "vibrations by B3LYP-D4 in C-PCM water, in PySCF, 2 runs (3 to 14 atoms): 5 to 431 s each on 4 vCPUs (AMD EPYC, Intel Xeon).", "def2-TZVPD single points in PySCF, in four functionals in SMD water, and in ωB97M-V also in C-PCM and a vacuum, 6 runs (3 to 19 atoms): 11 to 529 s each on 4 vCPUs (AMD EPYC, Intel Xeon).", "vibrations by B3LYP-D4 in C-PCM water, in PySCF, 3 runs (16 to 24 atoms): 251 to 1,473 s each on 16 vCPUs (AMD EPYC, Intel Xeon).", "a search of outer waters by a learned potential (OrbMol-v2, with a cheap continuum), 7 runs (50 to 63 atoms): 556 to 1,616 s each on 32 vCPUs (AMD EPYC, Intel Xeon).", "relaxation with outer waters by B3LYP-D4 in C-PCM water, in PySCF, 6 runs (50 to 55 atoms): 696 to 1,806 s each on 16 vCPUs (AMD EPYC, Intel Xeon).", "vibrations with outer waters by B3LYP-D4 in C-PCM water, in PySCF, 20 runs (50 to 63 atoms): 1,263 to 4,169 s each on 32 vCPUs (AMD EPYC, Intel Xeon).", "def2-TZVPD single points in PySCF, in three functionals in SMD water, 6 runs (50 to 55 atoms): 992 to 1,709 s each on 16 vCPUs (AMD EPYC).", "a search by a learned potential (OrbMol-v2, with a cheap continuum), with single points and forces by B3LYP-D4 in C-PCM water in PySCF (30 atoms): 1,464 s on 16 vCPUs (AMD EPYC).", "relaxation of the likeliest forms by B3LYP-D4 in C-PCM water, in PySCF (30 atoms): 4,870 s on 16 vCPUs (AMD EPYC).", "def2-TZVPD single points in PySCF, in four functionals in SMD water, and in ωB97M-V also in C-PCM and a vacuum, 4 runs (24 to 30 atoms): 848 to 1,332 s each on 8 vCPUs (AMD EPYC).", "vibrations by B3LYP-D4 in C-PCM water, in PySCF, 2 runs (27 to 30 atoms): 1,132 to 1,606 s each on 32 vCPUs (AMD EPYC).", "relaxation with outer waters by B3LYP-D4 in C-PCM water, in PySCF (63 atoms): 5,905 s on 32 vCPUs (AMD EPYC).", "def2-TZVPD single points in PySCF, in three functionals in SMD water (63 atoms): 1,873 s on 32 vCPUs (AMD EPYC)."]}